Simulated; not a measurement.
{"formula": "Sr8Rh5", "space_group": "Pm-3m", "property": "orbital make-up of the electronic states", "method": {"name": "r²SCAN, with Löwdin's projections of the states", "program": "our DFT code", "known_error": "In our tests on 61 crystals, our DFT code and VASP agreed within 0.05 eV on a centre and 1 point on a share nine times in ten, but another choice of orbitals often changes a share by 10 to 60% of itself, and typically moves a centre by 0.1 eV, or by 0.3 for an early metal's d and 0.7 for a metal's p."}, "notes": ["Our DFT code projects the states on free atoms' orbitals, made orthogonal by Löwdin's method, and our own script averages over energy, so counts and shares are approximate.", "A shell's centre is the mean energy of the middle 80% of its filled states, over all its element's atoms, and its marks are the means around their 10% and 90% points. Its count includes its share of the bonds, so a formally empty shell has one too.", "Energies are from the Fermi level, and states are counted down to −12 eV. A shell may have gaps between its marks, so its centre is a mean and needn't be a level. Weight in a distant band can pull a mark far out, and the centre too.", "Densities of states are of both spins, and are converged to about 5%, except beside narrow peaks and in dips. Those at the Fermi level are averaged over about 0.1 eV, so beside a steep edge they take in its tail.", "The rest of the states lies in shells that aren't named, such as most elements' outer s, or in no orbital, as between the atoms. Most metals' empty p shells aren't projected on, so their neighbours' counts and shares take in part of that weight.", "The empty d shell of Sr is projected on for the shares, and not for the counts.", "The d shell of Sr is wide enough to take in part of the neighbours' states, so its weight at the Fermi level can be too high."], "values": {"filled_shells": {"Rh 4d": {"electrons_per_atom": 9.1, "centre_eV": -1.49, "lower_mark_eV": -2.0, "upper_mark_eV": -1.1}}, "states_at_the_fermi_level_per_eV_per_atom": 0.84, "mean_states_per_eV_per_atom_in_ranges_from_the_fermi_level": {"−1.5 to 0 eV": 1.67, "−0.3 to 0 eV": 0.52, "0 to 0.3 eV": 0.91, "0 to 1.5 eV": 0.59}, "shares_at_the_fermi_level_percent": {"Sr 4d": 55, "Rh 4d": 20, "the rest": 25}, "states_at_the_fermi_level_per_eV_per_atom_of_its_element": {"Sr 4d": 0.74, "Rh 4d": 0.44}}, "structure": {"cell": {"a": 7.251}, "sites": [["Sr", "8g", 0.2517, 0.2517, 0.2517], ["Rh", "1a", 0, 0, 0], ["Rh", "1b", 0.5, 0.5, 0.5], ["Rh", "3c", 0, 0.5, 0.5]], "relaxed_in": "r²SCAN", "starting_structure": "a calculated one from the Materials Project"}, "ground_state": {"method": "r²SCAN", "program": "our DFT code", "energy_above_hull_meV_per_atom": 113, "magnetic_order": "none"}, "notes_on_the_results": {"notes": ["Within 1.5 eV of the Fermi level the density of states, per eV and atom and averaged over about 0.1 eV, is highest (5.57) at −1.45 eV. It stays above half of that from −1.63 to −1.12 eV, which reaches beyond those 1.5 eV. Within 1.5 eV of the Fermi level it is lowest (0.10) at +0.65 eV."]}, "run_times": {"this_property": ["Our DFT code, r²SCAN single point with density of states, 2 runs (13 atoms, 5×5×5 k-mesh, 9×9×9 k-mesh for the density of states): 9 to 15 s each on 16 vCPUs (AMD EPYC).", "Of these, the runs added for the analysis of the shells (methods run: r²SCAN) used 2.4 vCPU-minutes.", "Of these, the runs added for the analysis of the Fermi level (methods run: r²SCAN) used 4.0 vCPU-minutes.", "A calculation may also rest on runs that weren't added for it."]}}